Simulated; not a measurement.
{"formula": "La2HfO5", "space_group": "C2/c", "property": "Seebeck coefficient against doping and temperature", "of": {"carriers": "holes"}, "method": {"name": "Boltzmann equation at a constant relaxation time, on HSE06's bands with spin–orbit coupling, as our own script fitted them to its levels and r²SCAN's", "program": "The DFT code and BoltzTraP2 26.3.1", "known_error": "In our only tests with gaps over 1 eV in r²SCAN, on three oxides and TiCoSb, whose gaps reach 2.2 eV, it fell short of all 14 measured coefficients, typically by a third."}, "notes": ["BoltzTraP2 interpolated the bands from 190 k-points that symmetry leaves distinct, and misses further points near the edges by about 2 meV.", "Each mass is that of one parabolic band with as many holes and the same conductivity or Seebeck coefficient.", "The values without an axis are for grains of all orientations side by side. In so low a symmetry the axes are the conductivity's principal ones, which are found anew at each doping and temperature.", "While one sign of carrier conducts, the coefficient depends on how the relaxation time changes with energy, and not on its length. The second set of values has scattering in proportion to the density of states, which in doped crystals missed measurements by more, nearly always falling short, and sometimes had the wrong sign.", "Doping only moves the Fermi level in the static crystal's bands, which is crude at 10²¹ per cm³. Phonon drag and polarons are left out, and whether the crystal can be so doped or so heated isn't calculated.", "The remaining notes are on the crystal's structure and ground state.", "The gap in r²SCAN is typically 20 to 30% too narrow, by our tests."], "caution": "Some of these results are doubtful; see the notes after them.", "values": {"net_doping_per_cm3": [1e+18, 1e+19, 1e+20, 1e+21], "seebeck_coefficient_microvolt_per_K": {"300 K": [730, 532, 335, 144], "600 K": [790, 592, 393, 196], "900 K": [825, 627, 428, 230]}, "seebeck_coefficient_with_scattering_by_density_of_states_microvolt_per_K": {"300 K": [675, 477, 283, 111], "600 K": [756, 558, 360, 166], "900 K": [796, 598, 400, 202]}, "seebeck_coefficient_by_axis_microvolt_per_K": {"best conducting": {"300 K": [713, 514, 317, 126], "600 K": [769, 571, 372, 174], "900 K": [844, 646, 447, 248]}, "second": {"300 K": [762, 564, 365, 170], "600 K": [815, 616, 418, 218], "900 K": [803, 605, 406, 208]}, "third": {"300 K": [726, 528, 331, 143], "600 K": [790, 591, 393, 196], "900 K": [834, 636, 438, 242]}}, "conductivity_over_relaxation_time_1e18_per_ohm_m_s": {"300 K": [0.01, 0.1, 1.0, 9.3], "600 K": [0.0074, 0.074, 0.74, 6.8], "900 K": [0.0055, 0.055, 0.55, 5.1]}, "conductivity_over_relaxation_time_by_axis_1e18_per_ohm_m_s": {"best conducting": {"300 K": [0.018, 0.18, 1.7, 14], "600 K": [0.011, 0.11, 1.1, 9.4], "900 K": [0.0077, 0.077, 0.77, 7.4]}, "second": {"300 K": [0.01, 0.1, 1.0, 11], "600 K": [0.0093, 0.093, 0.93, 9.1], "900 K": [0.0073, 0.073, 0.72, 6.5]}, "third": {"300 K": [0.003, 0.03, 0.3, 2.6], "600 K": [0.0021, 0.021, 0.21, 1.9], "900 K": [0.0016, 0.016, 0.16, 1.5]}}, "fermi_level_below_the_valence_band_top_eV": {"300 K": [-0.16, -0.1, -0.04, 0.04], "600 K": [-0.37, -0.25, -0.13, 0.0], "900 K": [-0.61, -0.43, -0.25, -0.06]}, "conductivity_mass_in_electron_masses": {"300 K": [2.7, 2.7, 2.8, 3.0], "600 K": [3.8, 3.8, 3.8, 4.1], "900 K": [5.1, 5.1, 5.1, 5.5]}, "seebeck_mass_in_electron_masses": {"300 K": [6.3, 6.3, 6.2, 5.8], "600 K": [5.0, 5.0, 4.9, 4.6], "900 K": [4.3, 4.3, 4.3, 4.1]}, "highest_power_factor_over_relaxation_time_1e10_W_per_m_K2_s": {"300 K": 20, "600 K": 26, "900 K": 27}, "doping_at_that_power_factor_per_cm3": {"300 K": 7e+20, "600 K": 1e+21, "900 K": 1e+21}, "seebeck_coefficient_at_that_power_factor_microvolt_per_K": {"300 K": 175, "600 K": 196, "900 K": 230}, "gap_of_these_bands_eV": 4.85}, "structure": {"cell": {"a": 11.718, "b": 5.624, "c": 7.889, "beta": 110.5}, "sites": [["La", "8f", 0.1712, 0.4739, 0.3325], ["Hf", "4a", 0, 0, 0], ["O", "4e", 0, 0.1319, 0.25], ["O", "8f", 0.1367, 0.2475, 0.0347], ["O", "8f", 0.1473, 0.2409, 0.6031]], "relaxed_in": "r²SCAN", "starting_structure": "a calculated one from the Alexandria database"}, "ground_state": {"method": "r²SCAN", "program": "dft", "energy_above_hull_meV_per_atom": 49, "magnetic_order": "none"}, "notes_on_the_results": {"notes": ["The bands are r²SCAN's, corrected by a fit to HSE06's own levels at 36 k-points. Near the edges the fit misses a point that is left out of it by about 4 meV, on average.", "The bands have a gap of 4.85 eV, against a gap of 3.80 eV in r²SCAN with spin–orbit coupling. HSE06 places f bands only roughly, so these results would be unreliable if the narrow f bands of La lay near a band edge, which this calculation doesn't tell.", "Within 0.3 eV of their top, the valence bands have maxima at a point near k = (0.25, 0, 0.31) (2 valleys), at the zone-boundary point k = (1, 0, 0) (one valley, 0.07 eV lower), at the zone-boundary point k = (1, 0, 0) (one valley, 0.22 eV lower) and at the zone-boundary point k = (1, 0, −0.5) (one valley, 0.24 eV lower). Here k is in the reciprocal axes of the conventional cell. Valleys with a barrier of under 15 meV between them count as one.", "The highest power factor is sought among the dopings of 10¹⁷ to 10²¹ per cm³ that give the coefficient the carriers' own sign, and leave the Fermi level within 0.5 eV of the gap. At 600 and 900 K it is still rising at one of those limits.", "The remaining notes are on the crystal's structure and ground state.", "Another structure of this formula, one from the Materials Project in space group Pnma, lies 22 meV per atom below the crystal."]}, "run_times": {"this_property": ["r²SCAN+SOC single point with band energies, 6 runs (16 atoms, 45 k-points): from 11 s (bands at 6 k-points) to 43 s (bands at 72 k-points) on 16 vCPUs (AMD EPYC), summing to 2.7 min.", "Gaussian-process model of a hybrid's correction to the bands, 3 runs: 1 to 2 s each on 4 vCPUs (Intel Xeon), summing to 5 s.", "HSE06+SOC single point with band energies, 2 runs (16 atoms, 15 k-points, light settings): 1.9 min (bands at 12 k-points) and 2.3 min (bands at 18 k-points) on 16 vCPUs (AMD EPYC).", "BoltzTraP2, band interpolation and Boltzmann transport (16 atoms, 13 bands, 190 irreducible k-points): 8 s on 4 vCPUs (Intel Xeon).", "BoltzTraP2, band interpolation and search for valleys (16 atoms, 13 bands, 190 irreducible k-points): 3 s on 4 vCPUs (Intel Xeon).", "Together these used 1.8 vCPU-hours."]}}